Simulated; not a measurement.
{"formula": "FrIn5S8", "space_group": "C2/m", "property": "relaxed structure and formation energy", "method": {"name": "r²SCAN", "program": "dft", "known_error": "On compounds other than oxides and halides in our tests, it missed measured formation enthalpies by 0.06 eV per atom and volumes by 1.6% on average."}, "notes": ["A learned potential took the relaxation's first steps, and DFT finished it. No distortion of lower symmetry was looked for, except any that an order of spins or orbitals brings, so the crystal may be unstable against one.", "The values with spin–orbit coupling rest on a further run, with no atom moved. All the others leave it out.", "The hull is built from a list of measured and predicted phases of these elements, in the same method. Most of those were relaxed by a learned potential and then loosely by DFT, which in a few left the potential's cell as it was.", "A label such as In1 counts that element's sites, in the structure's order.", "Our list of phases has no other structure of this formula, so none was compared.", "Nearly all the compounds of Fr from which the hull is built are copies of like elements' compounds, so a missing competing phase is likelier than usual.", "Francium has no stable isotope, so this crystal is radioactive.", "The gap in r²SCAN is typically 20 to 30% too narrow, by our tests."], "values": {"formation_energy_eV_per_atom": -0.886, "energy_above_hull_meV_per_atom": 0, "band_gap_eV": 1.86, "gap_is_direct": false, "least_direct_gap_eV": 1.92, "density_g_per_cm3": 5.08, "volume_Å3_per_atom": 24.61, "magnetic_order": "none", "formation_energy_with_spin_orbit_eV_per_atom": -0.885, "band_gap_with_spin_orbit_eV": 1.86, "least_direct_gap_with_spin_orbit_eV": 1.92, "dimensions_of_bonding": 3, "is_polar": false, "nearest_neighbours_Å": {"In–S": 2.49, "Fr–S": 3.57}, "neighbours": {"Fr": "10 S (4 at 3.57, 4 at 3.80 and 2 at 4.03 Å) and 2 Fr at 3.90 Å", "In1": "6 S (2 at 2.60 and 4 at 2.66 Å) [InS₆ octahedron, angles 86 to 94°]", "In2": "6 S (4 at 2.49 to 2.55 and 2 at 3.01 Å)", "In3": "6 S at 2.58 to 2.76 Å [InS₆ octahedron, angles 80 to 98°]", "S1": "4 In (1 at 2.55, 2 at 2.66 and 1 at 2.76 Å) and 1 Fr at 4.03 Å", "S2": "5 In (1 at 2.49, 2 at 2.75 and 2 at 3.01 Å)", "S3": "3 In (1 at 2.58 and 2 at 2.59 Å) and 2 Fr at 3.80 Å", "S4": "3 In (2 at 2.54 and 1 at 2.60 Å) and 2 Fr at 3.57 Å"}, "shortest_distances_of_other_pairs_Å": {"In–In": 3.64}, "lowest_mixture_of_other_formulas": [{"formula": "FrIn3S5", "space_group": "P2/m", "share_of_atoms": 0.643, "formation_energy_eV_per_atom": -0.953, "structure_is_by_analogy": true}, {"formula": "In2S3", "space_group": "I4_1/amd", "share_of_atoms": 0.357, "formation_energy_eV_per_atom": -0.767, "structure_is_from": "the Materials Project"}], "energy_above_that_mixture_meV_per_atom": 0}, "structure": {"cell": {"a": 19.224, "b": 3.896, "c": 9.419, "beta": 102.38}, "sites": [["Fr", "2a", 0, 0, 0], ["In", "2d", 0, 0.5, 0.5], ["In", "4i", 0.1519, 0, 0.4383], ["In", "4i", 0.2094, 0, 0.8403], ["S", "4i", 0.0814, 0, 0.6393], ["S", "4i", 0.2642, 0, 0.347], ["S", "4i", 0.3325, 0, 0.0168], ["S", "4i", 0.42, 0, 0.6901]], "relaxed_in": "r²SCAN", "before_relaxation": {"source": "a guess, made by putting other elements into another crystal's structure, with its cell estimated from like compounds, by learned potentials and a fit to DFT's volumes", "space_group": "C2/m", "cell": {"a": 19.227, "b": 3.901, "c": 9.419, "beta": 102.23}, "sites": [["Fr", "2a", 0, 0, 0], ["In", "2d", 0, 0.5, 0.5], ["In", "4i", 0.1511, 0, 0.4353], ["In", "4i", 0.2098, 0, 0.8396], ["S", "4i", 0.0812, 0, 0.6385], ["S", "4i", 0.2646, 0, 0.3481], ["S", "4i", 0.3331, 0, 0.018], ["S", "4i", 0.421, 0, 0.6939]]}}, "notes_on_the_results": {"notes": ["Through its 6 S, In1 shares edges with 6 In, and corners with 4 In (In–S–In 133°). Through its 6 S, In2 shares a face with 1 In, edges with 6 In, and corners with 4 In (In–S–In 121 to 138°). Through its 6 S, In3 shares a face with 1 In, edges with 4 In, and corners with 6 In (In–S–In 121 to 138°). That count leaves out Fr.", "The formation energy is relative to bcc Fr (a calculated form, as the solid has never been made), tetragonal In and orthorhombic S₈.", "The relaxed crystal is itself among the listed phases, one built by analogy with a form of CsIn₅S₈.", "No moments survive from a start with parallel spins.", "The band gap is indirect, from a point near k = (0.99, 0.28, −0.02) to Γ. The least direct gap lies at Γ. Here k is in the reciprocal axes of the conventional cell."]}, "run_times": {"relaxation_and_ground_state": ["The learned potential PET-MAD, first guess at the structure, which DFT may not use (14 atoms): 10 s on 4 vCPUs (AMD EPYC).", "r²SCAN single point, 2 runs (14 atoms): 12 s (25 k-points) and 66 s (24 k-points, spin-polarised) on 4 vCPUs (Intel Xeon).", "r²SCAN single point (14 atoms, 120 k-points): 6 s on 16 vCPUs (AMD EPYC).", "r²SCAN relaxation (14 atoms, 24 k-points, 10 steps): 2.8 min on 4 vCPUs (Intel Xeon).", "r²SCAN single point with band energies (14 atoms, 24 k-points, bands at 61 k-points): 6 s on 16 vCPUs (AMD EPYC).", "r²SCAN single point with band energies, 2 runs (14 atoms, 24 k-points): 28 s (bands at 15 k-points) and 31 s (bands at 20 k-points) on 4 vCPUs (Intel Xeon).", "r²SCAN+SOC single point with band energies (14 atoms, 25 k-points, bands at 10 k-points): 42 s on 16 vCPUs (Intel Xeon).", "Together these used 35 vCPU-minutes."]}}